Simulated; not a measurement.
{"formula": "Y3AuSe2", "space_group": "Immm", "property": "orbital make-up of the electronic states", "method": {"name": "r²SCAN+rVV10, with Löwdin's projections of the states", "program": "our DFT code", "known_error": "In our tests on 61 crystals, our DFT code and VASP agreed within 0.05 eV on a centre and 1 point on a share nine times in ten, but another choice of orbitals often changes a share by 10 to 60% of itself, and typically moves a centre by 0.1 eV, or by 0.3 for an early metal's d and 0.7 for a metal's p."}, "notes": ["Our DFT code projects the states on free atoms' orbitals, made orthogonal by Löwdin's method, and our own script averages over energy, so counts and shares are approximate.", "A shell's centre is the mean energy of the middle 80% of its filled states, over all its element's atoms, and its marks are the means around their 10% and 90% points. Its count includes its share of the bonds, so a formally empty shell has one too.", "Energies are from the Fermi level, and states are counted down to −12 eV, or −17 for Y 4d and Se 4p. A shell may have gaps between its marks, so its centre is a mean and needn't be a level. Weight in a distant band can pull a mark far out, and the centre too.", "Densities of states are of both spins, and are converged to about 5%, except beside narrow peaks and in dips. Those at the Fermi level are averaged over about 0.1 eV, so beside a steep edge they take in its tail.", "The rest of the states lies in shells that aren't named, such as most elements' outer s, or in no orbital, as between the atoms. Most metals' empty p shells aren't projected on, so their neighbours' counts and shares take in part of that weight.", "The d shell of Y is wide enough to take in part of the neighbours' states, so its weight in the filled states and at the Fermi level can be too high.", "These states are calculated without spin–orbit coupling, which would split Au 5d and Se 4p."], "structure": {"cell": {"a": 3.983, "b": 5.845, "c": 12.649}, "sites": [["Y", "2a", 0, 0, 0], ["Y", "4i", 0, 0, 0.3361], ["Au", "2d", 0.5, 0, 0.5], ["Se", "4j", 0.5, 0, 0.1682]], "relaxed_in": "r²SCAN+rVV10", "starting_structure": "a calculated one from the Alexandria database"}, "values": {"filled_shells": {"Y 4d": {"electrons_per_atom": 2.1, "centre_eV": -2.75, "lower_mark_eV": null, "upper_mark_eV": -0.2}, "Au 5d": {"electrons_per_atom": 9.5, "centre_eV": -5.14, "lower_mark_eV": -5.5, "upper_mark_eV": -4.5}, "Se 4p": {"electrons_per_atom": 4.6, "centre_eV": -4.42, "lower_mark_eV": -5.7, "upper_mark_eV": -3.6}}, "states_at_the_fermi_level_per_eV_per_atom": 0.76, "mean_states_per_eV_per_atom_in_ranges_from_the_fermi_level": {"−1.5 to 0 eV": 0.44, "−0.3 to 0 eV": 0.99, "0 to 0.3 eV": 0.47, "0 to 1.5 eV": 0.4}, "shares_at_the_fermi_level_percent": {"Y 4d": 73, "Se 4p": 4, "Au 5d": 2, "the rest": 21}, "states_at_the_fermi_level_per_eV_per_atom_of_its_element": {"Y 4d": 1.1, "Au 5d": 0.11, "Se 4p": 0.095}}, "ground_state": {"method": "r²SCAN+rVV10", "program": "our DFT code", "energy_above_hull_meV_per_atom": 45, "magnetic_order": "none"}, "notes_on_the_results": {"notes": ["Part of Y 4d lies far down, among the s bands, which pull its lower mark down to −7.9 eV, so that isn't given as a value.", "Within 1.5 eV of the Fermi level the density of states, per eV and atom and averaged over about 0.1 eV, is highest (1.08) at −0.30 eV. It stays above half of that from −0.53 to +0.13 eV. Unaveraged, it is under 0.002, as in a gap or a very light band, from about −3.12 to −1.17 eV."]}, "run_times": {"this_property": ["Our DFT code, r²SCAN+rVV10 single point with density of states (6 atoms, 9×9×9 k-mesh, 17×17×17 k-mesh for the density of states): 34 s on 16 vCPUs (AMD EPYC)."]}}